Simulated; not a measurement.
{"material": "amorphous SiO₂/largely crystalline HfO₂ with an oxide layer of 50% Ba and 50% Sr", "family": "dipole layers between amorphous silica and largely crystalline hafnia", "design": {"dopant": "Ba", "codopant": "Sr", "share": 50}, "added_cations_1e14_per_cm2": {"Ba": 3.63, "Sr": 3.63}, "method": "Learned potentials made this structure. NEP89 quenched the two films, and PET-MAD relaxed them, and then, with every mass set to 25 u, melted the middle of the stack at 5000 K, held it at 3200 K for 4.5 ps, cooled it to 1400 K in 9 ps and then to 100 K, and relaxed it. r²SCAN at 500 eV (PAW, Γ point, dipole correction) then relaxed it for up to 12 steps, towards 0.12 eV/Å. Atoms tagged 0 stayed where the potentials put them, and those tagged 2 moved as one body. The undoped stacks' and crystalline oxides' values were calculated beforehand in the DFT code, with the same PAW files. A threshold shift is the vacuum step of a blank, which is the same stack with a layer of HfO₂, less this stack's.", "check_against_measurements": "This method missed its check: for six elements, differences between mean shifts were 0.32 V off, where 0.25 was allowed and predicting no change gives 0.44. That supports a large change's direction, and not its size. The other quantities are unchecked. No measured shift was compared for Ba. Measured with Sr alone, in other stacks: the most negative of five caps of unknown dose (Kirsch et al., Applied Physics Letters, 2008), whose shifts were 0.25 to 0.6 V in size (Sivasubramani et al., VLSI Symposium 2007).", "limits": "There is no silicon channel, gate metal or fixed charge, and the layer was put at the interface by hand. The potentials have no explicit long-range electrostatics. PET-MAD's energies favour large dipoles more than r²SCAN's do, so it probably exaggerates differences between layers. The slab's free faces can set its gap. The melt's height is fixed by an assumed volume for each oxide, which the added thickness mostly repeats.", "note": "This is one small glass. Its step scatters from glass to glass by 0.6 to 1.2 V, depending on the layer, so only the mean of many is a prediction. A state's shares are as the DFT code divides it among the atoms, and another division would give other shares.", "zero_of_the_shifts": "The blank only adds HfO₂ to HfO₂, which should shift nothing, yet its vacuum step lies 0.26 ± 0.05 V from that of the stack with no layer, for an unknown cause. So the zero of these shifts is unsure by about that much, and those from the blank were mostly more negative than the measured ones.", "threshold_shift_of_all_cells_V": {"mean": -1.174, "standard_error": 0.09, "cells": 127, "mean_from_the_stack_with_no_layer": -0.912}, "r2SCAN": {"vacuum_step_hafnia_less_silica_eV": -1.582, "slab_gap_eV": 3.44, "highest_filled_state_shares": {"O": 0.94, "Si": 0.04, "Hf": 0.0, "Ba": 0.0, "Sr": 0.02}, "lowest_empty_state_shares": {"O": 0.45, "Si": 0.0, "Hf": 0.5, "Ba": 0.03, "Sr": 0.02}, "threshold_shift_V": -0.345, "largest_force_left_eV_per_angstrom": 0.097, "dopants": {"Ba": {"effective_coordination_number": 4.37, "oxygen_bond_angstrom": 2.645, "share_of_its_oxygens_on_Si": 0.4, "share_of_its_oxygens_on_Hf": 0.6}, "Sr": {"effective_coordination_number": 4.9, "oxygen_bond_angstrom": 2.498, "share_of_its_oxygens_on_Si": 0.55, "share_of_its_oxygens_on_Hf": 0.55}}, "Si_O_Si_bridges": 43, "oxygens_on_one_Si": 10, "O_O_bonds": 0}, "structure_from_the_learned_potentials": {"cell_angstrom": [10.5, 10.5, 29.0], "elements": "O O O O Si O O Si Si Si O O Si O O O O Si Si O O O O O Si Si O Si O O O O O Si Si Si O Si Si Si Si O O O O O O Si O O O O O O O O O O Si Si Si O O Si O O Si O O O Si O O O O O Hf O O Hf O O O O Hf O O O O O O O Hf O Hf O Hf O O Hf O O Hf Hf Hf Hf O Hf Hf O O Hf O O Hf O O O O O O Hf Hf O Hf O O O O O Hf Hf Hf O O Hf O Hf O O Hf O O O Ba Sr Ba O Ba O O O O O Ba O Sr O Sr Sr", "tags": "1011010000011000100100010110010101111111100011011001010111101110100100012111122221221221111122111222111211122112121221212111211212122222122112221111111111111111", "positions_angstrom": [[1.805, 5.92, 10.454], [8.428, 9.501, 7.182], [1.302, 2.47, 9.323], [0.07, 0.513, 14.027], [6.46, 1.243, 5.706], [6.829, 0.295, 14.44], [7.334, 5.438, 5.423], [0.918, 10.482, 6.22], [5.293, 10.36, 7.95], [8.407, 6.592, 5.881], [3.147, 2.494, 5.789], [6.152, 5.027, 11.762], [7.222, 9.405, 13.669], [2.041, 4.934, 5.759], [6.105, 4.55, 7.672], [6.341, 0.931, 7.298], [5.28, 0.263, 9.574], [0.314, 2.493, 8.033], [7.405, 8.448, 7.878], [2.014, 9.721, 9.815], [0.814, 1.424, 6.942], [8.409, 8.034, 5.05], [5.873, 8.886, 7.489], [4.76, 5.379, 9.708], [0.693, 5.272, 6.626], [4.502, 8.346, 12.68], [5.953, 2.235, 11.783], [3.574, 0.929, 5.834], [9.287, 2.164, 8.426], [5.407, 2.803, 9.41], [3.861, 0.274, 7.31], [3.398, 9.457, 12.183], [2.281, 0.068, 5.322], [0.638, 9.323, 9.018], [10.287, 9.576, 13.346], [1.895, 5.074, 11.837], [3.52, 4.822, 12.067], [0.58, 6.292, 9.404], [9.147, 1.19, 9.746], [6.618, 3.607, 12.557], [2.087, 10.03, 11.408], [7.872, 6.982, 7.373], [10.147, 10.115, 5.271], [5.003, 0.852, 5.036], [6.004, 9.006, 12.667], [0.21, 7.868, 9.51], [0.218, 3.897, 7.291], [6.041, 1.564, 10.259], [2.086, 1.166, 11.554], [9.927, 5.966, 5.856], [1.153, 6.205, 7.854], [4.604, 7.204, 11.507], [7.592, 0.254, 5.045], [0.706, 9.438, 12.0], [3.555, 4.084, 7.799], [7.596, 1.177, 10.11], [8.67, 9.452, 12.906], [6.036, 3.744, 14.047], [1.037, 2.242, 10.92], [6.264, 4.364, 6.041], [4.693, 5.628, 11.31], [9.91, 10.319, 9.388], [9.821, 5.426, 9.809], [4.898, 4.13, 8.713], [9.983, 1.774, 11.03], [6.743, 2.852, 5.591], [3.355, 4.049, 6.174], [1.245, 3.592, 11.748], [0.94, 9.397, 7.424], [4.732, 4.597, 5.485], [8.635, 9.6, 5.573], [7.464, 8.25, 9.44], [4.479, 9.55, 22.149], [0.492, 7.817, 17.021], [8.207, 9.143, 18.093], [5.112, 9.743, 19.575], [9.64, 4.175, 17.612], [7.248, 0.804, 23.909], [1.95, 9.549, 21.943], [0.708, 2.551, 23.531], [7.247, 7.806, 23.92], [10.461, 2.265, 17.728], [7.247, 4.299, 23.915], [4.804, 4.305, 23.957], [4.414, 0.808, 18.423], [4.804, 7.799, 23.96], [4.483, 2.553, 22.144], [8.466, 7.848, 20.335], [6.752, 0.566, 18.296], [8.394, 4.256, 20.367], [3.116, 4.395, 20.208], [2.987, 9.493, 18.124], [5.952, 2.551, 23.538], [9.726, 9.55, 22.152], [4.276, 4.146, 18.359], [6.107, 4.681, 19.149], [7.068, 2.735, 19.798], [4.806, 0.803, 23.96], [7.199, 6.059, 21.96], [5.951, 9.55, 23.541], [0.163, 10.198, 18.85], [3.15, 7.844, 20.311], [6.735, 9.948, 16.4], [0.702, 6.051, 23.534], [9.004, 0.901, 18.156], [1.826, 9.494, 19.818], [7.296, 8.357, 14.928], [3.364, 7.801, 22.428], [5.947, 6.052, 23.541], [5.168, 2.422, 19.396], [8.084, 2.864, 18.093], [8.612, 7.803, 22.442], [2.93, 0.679, 20.187], [7.197, 9.552, 21.956], [7.423, 6.028, 19.84], [4.481, 6.053, 22.141], [10.06, 4.305, 23.962], [0.196, 8.359, 14.323], [2.001, 7.804, 23.907], [8.689, 6.072, 18.22], [9.728, 6.054, 22.148], [1.99, 6.066, 19.775], [7.066, 9.467, 19.803], [8.242, 0.864, 20.247], [3.367, 4.302, 22.426], [4.557, 4.55, 16.47], [5.559, 8.284, 16.977], [1.954, 2.554, 21.943], [6.076, 7.501, 19.627], [2.001, 4.298, 23.9], [4.437, 8.009, 18.584], [3.369, 0.801, 22.426], [8.615, 4.303, 22.44], [10.061, 0.802, 23.96], [9.73, 2.555, 22.148], [0.706, 9.549, 23.533], [0.678, 7.677, 19.852], [8.618, 0.802, 22.438], [2.001, 0.799, 23.897], [4.946, 0.481, 16.493], [9.743, 7.841, 18.451], [1.951, 6.058, 21.947], [10.058, 7.799, 23.964], [7.203, 2.557, 21.954], [4.232, 2.411, 14.946], [1.484, 2.564, 19.586], [2.017, 6.653, 15.348], [9.626, 4.438, 15.722], [9.344, 5.989, 13.514], [8.207, 3.675, 12.593], [0.74, 4.902, 18.696], [3.412, 6.211, 18.285], [4.14, 7.641, 14.08], [1.26, 5.754, 13.124], [1.082, 10.163, 16.194], [3.235, 2.426, 17.796], [5.792, 6.356, 15.387], [8.654, 0.44, 16.313], [7.601, 5.935, 9.636], [8.798, 2.064, 14.386]]}, "structure_after_r2SCAN": {"cell_angstrom": [10.5, 10.5, 29.0], "elements": "O O O O Si O O Si Si Si O O Si O O O O Si Si O O O O O Si Si O Si O O O O O Si Si Si O Si Si Si Si O O O O O O Si O O O O O O O O O O Si Si Si O O Si O O Si O O O Si O O O O O Hf O O Hf O O O O Hf O O O O O O O Hf O Hf O Hf O O Hf O O Hf Hf Hf Hf O Hf Hf O O Hf O O Hf O O O O O O Hf Hf O Hf O O O O O Hf Hf Hf O O Hf O Hf O O Hf O O O Ba Sr Ba O Ba O O O O O Ba O Sr O Sr Sr", "tags": "1011010000011000100100010110010101111111100011011001010111101110100100012111122221221221111122111222111211122112121221212111211212122222122112221111111111111111", "positions_angstrom": [[1.741, 5.916, 10.467], [8.428, 9.501, 7.182], [1.288, 2.473, 9.336], [-0.234, 0.523, 13.972], [6.46, 1.243, 5.706], [6.535, 0.211, 14.372], [7.334, 5.438, 5.423], [0.918, 10.482, 6.22], [5.293, 10.36, 7.95], [8.407, 6.592, 5.881], [3.147, 2.494, 5.789], [6.031, 5.068, 11.862], [7.003, 9.341, 13.607], [2.041, 4.934, 5.759], [6.105, 4.55, 7.672], [6.341, 0.931, 7.298], [5.254, 0.251, 9.573], [0.314, 2.493, 8.033], [7.405, 8.448, 7.878], [1.946, 9.72, 9.829], [0.814, 1.424, 6.942], [8.409, 8.034, 5.05], [5.873, 8.886, 7.489], [4.757, 5.357, 9.722], [0.693, 5.272, 6.626], [4.333, 8.285, 12.636], [5.875, 2.238, 11.762], [3.574, 0.929, 5.834], [9.287, 2.164, 8.426], [5.383, 2.791, 9.391], [3.861, 0.274, 7.31], [3.206, 9.41, 12.24], [2.281, 0.068, 5.322], [0.588, 9.316, 9.005], [10.064, 9.582, 13.275], [1.804, 5.066, 11.846], [3.429, 4.786, 12.063], [0.542, 6.287, 9.388], [9.11, 1.182, 9.726], [6.529, 3.598, 12.543], [1.945, 10.023, 11.419], [7.872, 6.982, 7.373], [10.147, 10.115, 5.271], [5.003, 0.852, 5.036], [5.823, 8.948, 12.569], [0.162, 7.858, 9.491], [0.218, 3.897, 7.291], [6.005, 1.555, 10.245], [2.005, 1.156, 11.582], [9.927, 5.966, 5.856], [1.153, 6.205, 7.854], [4.403, 7.192, 11.425], [7.592, 0.254, 5.045], [0.518, 9.49, 11.95], [3.555, 4.084, 7.799], [7.561, 1.192, 10.1], [8.454, 9.388, 12.856], [6.002, 3.629, 14.066], [0.977, 2.241, 10.924], [6.264, 4.364, 6.041], [4.587, 5.618, 11.311], [9.859, 10.308, 9.364], [9.784, 5.407, 9.771], [4.898, 4.13, 8.713], [9.931, 1.767, 11.012], [6.743, 2.852, 5.591], [3.355, 4.049, 6.174], [1.166, 3.583, 11.766], [0.94, 9.397, 7.424], [4.732, 4.597, 5.485], [8.635, 9.6, 5.573], [7.459, 8.252, 9.44], [4.007, 9.444, 22.038], [0.064, 7.736, 16.914], [7.749, 9.028, 17.98], [4.682, 9.632, 19.453], [9.222, 4.086, 17.536], [6.776, 0.698, 23.798], [1.478, 9.442, 21.832], [0.236, 2.444, 23.42], [6.775, 7.7, 23.81], [10.048, 2.168, 17.639], [6.775, 4.193, 23.804], [4.332, 4.198, 23.846], [4.003, 0.704, 18.288], [4.332, 7.692, 23.849], [4.011, 2.446, 22.033], [8.026, 7.744, 20.224], [6.33, 0.478, 18.202], [7.953, 4.155, 20.261], [2.689, 4.295, 20.09], [2.566, 9.376, 18.0], [5.481, 2.445, 23.427], [9.254, 9.444, 22.041], [3.863, 4.043, 18.231], [5.679, 4.572, 19.045], [6.627, 2.636, 19.687], [4.334, 0.697, 23.849], [6.727, 5.953, 21.849], [5.479, 9.444, 23.43], [-0.273, 10.078, 18.766], [2.723, 7.738, 20.189], [6.361, 9.826, 16.304], [0.23, 5.945, 23.423], [8.589, 0.813, 18.087], [1.402, 9.374, 19.71], [7.043, 8.279, 14.859], [2.892, 7.694, 22.318], [5.475, 5.945, 23.43], [4.732, 2.322, 19.273], [7.666, 2.772, 17.993], [8.14, 7.696, 22.331], [2.496, 0.564, 20.074], [6.725, 9.446, 21.845], [6.992, 5.926, 19.729], [4.01, 5.946, 22.03], [9.588, 4.198, 23.851], [0.02, 8.371, 14.236], [1.529, 7.698, 23.796], [8.251, 5.973, 18.102], [9.256, 5.948, 22.037], [1.567, 5.965, 19.658], [6.626, 9.359, 19.699], [7.803, 0.756, 20.153], [2.896, 4.196, 22.315], [4.234, 4.453, 16.36], [5.161, 8.16, 16.86], [1.482, 2.447, 21.832], [5.639, 7.39, 19.509], [1.529, 4.191, 23.789], [4.022, 7.902, 18.455], [2.897, 0.695, 22.315], [8.143, 4.197, 22.33], [9.589, 0.696, 23.849], [9.258, 2.448, 22.037], [0.234, 9.442, 23.422], [0.25, 7.565, 19.729], [8.146, 0.696, 22.327], [1.529, 0.692, 23.786], [4.563, 0.367, 16.371], [9.317, 7.752, 18.328], [1.479, 5.951, 21.836], [9.586, 7.693, 23.854], [6.731, 2.45, 21.843], [4.036, 2.329, 14.779], [1.092, 2.464, 19.47], [1.862, 6.726, 15.335], [9.249, 4.35, 15.656], [9.2, 5.972, 13.467], [8.116, 3.69, 12.518], [0.307, 4.8, 18.618], [2.976, 6.107, 18.148], [4.017, 7.528, 14.013], [1.158, 5.739, 13.134], [0.685, 10.184, 16.154], [2.825, 2.32, 17.652], [5.63, 6.184, 15.31], [8.299, 0.328, 16.255], [7.562, 5.949, 9.648], [8.489, 2.071, 14.408]]}, "run_times": ["melt and quench of 2 cells with the learned potential PET-MAD, 64 runs (160 atoms): 2,020 to 5,320 s each on 4 vCPUs (AMD EPYC, Intel Xeon).", "r²SCAN relaxation, 127 runs (160 atoms): 115 to 1,219 s each on 16 vCPUs (AMD EPYC, Intel Xeon).", "HSE06 single point, 4 runs (160 atoms): 393 to 486 s each on 16 vCPUs (AMD EPYC)."]}